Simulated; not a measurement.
{"formula": "C8H18N2O9", "space_group": "P2/c", "property": "Bader charges", "method": {"name": "r²SCAN+rVV10, with Bader's analysis of the density", "program": "our DFT code", "known_error": "In our tests on over 100 crystals, our DFT code's and VASP's mean charges of an element differed by 0.01 e in the median, and by about 0.3 e at most, in perchlorates, where our DFT code's match a calculation with all the electrons."}, "notes": ["Sites are numbered by element in the order of the structure's list, and are given only where an element's atoms differ by 0.05 e or more.", "A Bader charge is not an oxidation state: in a salt it's usually smaller, and in an alloy it also counts how the atoms share the space.", "Our own script averages the atoms' charges, and gives any maximum of the density on a bond between two like atoms of a non-metal or metalloid to those atoms.", "The remaining notes are on the crystal's structure and ground state.", "In a crystal of molecules, the gap in r²SCAN+rVV10 was typically 35 to 45% narrower than by G₀W₀ in our tests."], "values": {"mean_charges_e": {"C": 0.92, "H": 0.35, "O": -1.26, "N": -1.16}, "charges_of_unlike_sites_e": {"C1": -0.07, "C2": 1.7, "C3": 1.74, "C4": 0.32, "H1": 0.64, "H2": 0.07, "H3": 0.51, "H4": 0.52, "H5": 0.49, "H6": 0.13, "H7": 0.65, "H8": 0.09, "H9": 0.07}, "mean_basin_volumes_Å3": {"C": 6.5, "H": 3.7, "O": 17.1, "N": 12.8}}, "structure": {"cell": {"a": 7.764, "b": 8.768, "c": 10.286, "beta": 121.2}, "sites": [["C", "4g", 0.2038, 0.0479, 0.1818], ["C", "4g", 0.2413, 0.2033, 0.1371], ["C", "4g", 0.2564, 0.0916, 0.6204], ["C", "4g", 0.4666, 0.4583, 0.5477], ["H", "4g", 0.0732, 0.292, 0.718], ["H", "4g", 0.0464, 0.0414, 0.1509], ["H", "4g", 0.1608, 0.485, 0.906], ["H", "4g", 0.2088, 0.3553, 0.5176], ["H", "4g", 0.2243, 0.3545, 0.3606], ["H", "4g", 0.2907, 0.0419, 0.3061], ["H", "4g", 0.3587, 0.0916, 0.0457], ["H", "4g", 0.4496, 0.3526, 0.906], ["H", "4g", 0.5143, 0.4696, 0.3597], ["O", "2e", 0, 0.6416, 0.25], ["O", "4g", 0.1878, 0.3207, 0.1707], ["O", "4g", 0.2029, 0.2193, 0.6413], ["O", "4g", 0.3365, 0.2063, 0.0628], ["O", "4g", 0.3493, 0.072, 0.5502], ["N", "4g", 0.2505, 0.419, 0.453]], "relaxed_in": "r²SCAN+rVV10", "starting_structure": "a measured one from the Crystallography Open Database"}, "ground_state": {"method": "r²SCAN+rVV10", "program": "our DFT code", "energy_above_hull_meV_per_atom": 99, "magnetic_order": "none"}, "notes_on_the_results": {"notes": ["The remaining notes are on the crystal's structure and ground state.", "Its volume ends 7% smaller than in the measured structure from which it began. The calculation leaves out thermal and zero-point expansion."]}, "run_times": {"this_property": ["Our DFT code, r²SCAN+rVV10 single point with Bader charges (74 atoms, 72 k-points): 38 s on 16 vCPUs (Intel Xeon)."]}}